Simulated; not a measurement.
{"formula": "Rb(NH3)2Se", "space_group": "C2/c", "property": "plasma frequency and Fermi velocity", "method": {"name": "r²SCAN+rVV10", "program": "The DFT code and BoltzTraP2 26.3.1", "known_error": "In our tests on 28 metals, its plasma frequencies missed the measured ones by 13% in the median and were mostly too high, most of all in the magnets Fe and FeSn, at 1.7 and 2.6 times the measured."}, "caution": "Some of these results are doubtful; see the notes after them.", "structure": {"cell": {"a": 6.393, "b": 19.078, "c": 5.314, "beta": 126.02}, "sites": [["Rb", "4e", 0, 0.0874, 0.25], ["N", "8f", 0.2058, 0.3178, 0.1709], ["H", "8f", 0.0523, 0.2848, 0.0824], ["H", "8f", 0.1275, 0.3663, 0.0799], ["H", "8f", 0.2096, 0.1955, 0.935], ["Se", "4e", 0, 0.5168, 0.25]], "relaxed_in": "r²SCAN+rVV10", "starting_structure": "a calculated one from the Alexandria database"}, "values": {"plasma_frequency_eV": null, "rms_fermi_velocity_1e5_m_per_s": null, "resistivity_times_mean_free_path_1e-16_ohm_m2": null}, "ground_state": {"method": "r²SCAN+rVV10", "program": "dft", "energy_above_hull_meV_per_atom": 30, "magnetic_order": "none"}, "notes_on_the_results": {"notes": ["The sums over the Fermi surface are at 300 K, without spin–orbit coupling. The plasma frequency is Drude's, unscreened. All electrons are taken to have one mean free path λ, which isn't calculated. Correlations that make electrons heavier are left out. The figures below failed a check, so they are only a guide, and aren't given as values.", "The plasma frequency is 3.24 eV along c, 0.17 along b and 0.15 normal to the bc plane, with a root mean square of 1.87. The root-mean-square velocity is 8.93 × 10⁵ m/s. On their own k-mesh, these sums have 0.022 states per eV and atom at the Fermi level.", "The resistivity times λ is 49.2 × 10⁻¹⁶ Ω m² along c, 6400 along b and 8300 normal to the bc plane, with a harmonic mean of 146. A product of over 999 isn't given as a value, since it is only rough, and the k-mesh's noise can make it far too low.", "With under 0.02 states per eV and atom at the Fermi level the sums are unsure, since the k-meshes may miss or misjudge such small pockets of carriers. The valence and conduction bands overlap by next to nothing, if at all, so the number of carriers depends strongly on the temperature.", "These figures aren't settled: between the two densest k-meshes that were used, the lowest, the middle and the highest plasma frequency differ by 0.01, 0.60 and 1.08 eV, and their root mean square by 29%.", "A plasma frequency under 0.2 eV may be mostly the k-mesh's noise.", "These figures fail our check of the slopes at some points, where the interpolated ones are about 33% too shallow.", "The remaining notes are on the crystal's structure and ground state.", "The ground state's bands, in r²SCAN+rVV10, touch or overlap only slightly, and that functional can close a real gap."]}, "run_times": {"this_property": ["r²SCAN+rVV10 single point with band energies, 16 runs (20 atoms, 40 k-points): from 12 s (bands at 320 k-points) to 2.0 min (bands at 2,478 k-points) on 16 vCPUs, summing to 14 min.", "BoltzTraP2, band interpolation and Boltzmann transport, 4 runs (20 atoms): from 3 s (1 band, 92 irreducible k-points) to 14 s (2 bands, 1,752 irreducible k-points) on 4 vCPUs (AMD EPYC), summing to 24 s.", "BoltzTraP2, band interpolation and Boltzmann transport, 2 runs (20 atoms, 2 bands): 71 s (4,956 irreducible k-points) and 12 min (14,697 irreducible k-points) on 32 vCPUs.", "Together these used 11 vCPU-hours."]}}